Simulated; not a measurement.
{"film": "amorphous Sn–Zn oxide (Sn:Zn = 2:1)", "defect": "an oxygen vacancy", "series": "Oxygen vacancies in amorphous Sn–Zn oxide (Sn:Zn = 2:1), from site to site", "method": "Plane-wave PAW DFT in our DFT code, at the one k-point (¼, ¼, ¼) and at the film's own fixed lattice. r²SCAN found the structures, with the middle of a smooth cutoff at 330 eV in the searches and then at 540 eV. HSE06, DD-PBE0 and HISS are single points at those structures, at 510 eV. DD-PBE0 has 1/ε∞ = 0.261 of exact exchange, by the film's calculated ε∞, and HISS is a double range-separated hybrid. An even number of electrons was relaxed without spin, and then tested for a lower magnetic state in r²SCAN, but in the hybrids only at saddles with a narrow gap. \"HSE06, relaxed\" is no single point, but has each structure converged again in HSE06. At each charge DFT relaxed starting structures about the site, and for a full shell that stayed there a learned potential proposed more. The lowest form at the site was taken, which needn't be the lowest in the cell. Where hops were searched, it then settled, step by step, into any lower minimum that it reaches with its electrons kept, either over less than 0.2 eV or, if that minimum is no hop away, by a way no higher than its lowest hop. Values are for the settled form unless they say otherwise. A vacancy lies at that O site of the perfect film which is left over when all O are matched to those by the least movement, so it can move while trapped electrons stay on some of the same metals. An ionised one often settles at another site, and its main level then includes that move. Annealing, which wasn't done, would let an ionised one find lower sites and the glass close up further about it, and so raise its levels. Where no other start held two electrons, some moved metals or an O by 1 to 3 Å to make room for them, and how fast such a form arises is unknown. A formation energy has the Fermi level at the conduction edge, counts O from ½O₂ and H from ½H₂ at rest, and has Kumagai and Oba's correction for a charge's images. A level (q/q′) is the Fermi level at which those charges tie. Levels are counted from the same method's conduction edge in the perfect cell, with its atoms at rest, so a negative one is in the gap and a positive one in the band. That edge is at Γ, from a 2×2×2 mesh. Electrons that spread over more than a quarter of the atoms are the band's, and give no value. Atoms' shares and charges, lengths and harmonic wavenumbers are r²SCAN's. A free energy adds the ideal gas and three modes for each atom that comes or goes, and no other change in the film's vibrations or edges. To see whether the glass itself had relaxed, each full shell's form was undone, with any missing O put back in the best of up to 25 holes. A form one hop away wasn't, and may include such a gain. It's the end of one of the lowest few hops, and others may end lower. A metal counts as bonded to O and to H within 2.6 and 2.35 Å for Sn and 2.5 and 2.25 Å for Zn. A bond to O is broken or made if it passes that by 0.15 Å on both sides. Coordinates are in Å from the O, the vacant site, the H or the middle of two H.", "film's_making": "The film is modelled by 6 cubic and periodic cells of 152 atoms, with no surface and no hydrogen of their own. They're fully oxidised (Sn at +4, Zn at +2), so no cation dopes them, and they have no carriers. A learned potential cooled each from a melt, at 30 K/ps from 1,900 to 700 K, at no pressure. Its cations began mixed at random, and cells so small can't show whether they would separate. r²SCAN relaxed the cells to zero pressure, though a cube keeps a shear stress, mostly of 1 to 2 GPa, and aged them: it put a vacancy (neutral, and +2) or a proton at each O, or a hydride beside each metal atom, relaxed, undid that and relaxed again, and kept forms that were over 0.04 eV lower with no O–O or metal–metal bond. A wider search can still find lower ones. A sputtered or ALD film isn't made so, and its structure may differ.", "known_errors": "A random sample of defects was repeated, across some tens of amorphous oxides of In or Sn with various other cations. At the same structures, 34 r²SCAN levels differed in VASP by 0.03 eV, and 70 formation energies by 0.05 (root mean squares; 2 and 4% of the gap). From each method's conduction edge, 136 levels lay on average 0.53 eV higher in r²SCAN than in the RPA with G₀W₀'s edge, and 0.38 higher in HSE06 (20 and 14% of G₀W₀'s gap). DD-PBE0's and HISS's differed from the RPA's by 2 and 4% of it (root mean squares), though their gaps are 19 and 23% wider. None of those was a one-electron level, or that of a hydroxyl's own search. The following tests are of the same methods in amorphous In–Ga–Zn oxides, and not in this film. At 34 sites r²SCAN's search was repeated with twice the effort and another seed. Of their 60 forms, 49 kept their energy within 0.05 eV. Seven came out lower, by up to 0.4 eV (about 30% of r²SCAN's gap), and four higher, by up to 0.75. Forms in five compositions were relaxed again in cells eight times as large, in r²SCAN at the lower cutoff and with no new search. Some bare vacancies then gave their electrons to the band, and fell by 0.4 to 1.5 eV (30% of r²SCAN's gap or more), so the small cell can hold forms that a film wouldn't. They were all three neutral ones whose filled level lay within 0.3 eV of the conduction edge, three of 13 from there to 0.7, and seven of nine at +1 within 0.6, but none of 13 deeper forms. With electrons kept at the defect, 39 levels moved by 0.05 eV (root mean square; 4% of that gap), and 81 formation energies by 0.06, but 20 others, in which more than five atoms move over 0.5 Å, by 0.18 (15%). Where the ionised vacancy barely stays at its site, how far it settles depends on the search. ", "lab_check": "Nothing that this method gives for defects in this film has been checked against measurements. Against six measured amorphous oxides with Sn or Mg, HSE06's gaps were on average 31% too narrow, and HISS's and DD-PBE0's 12 and 15% off (root mean squares). What follows is of the same method in oxides of In, Ga and Zn alone. We found no measured thermodynamic level or formation energy of this defect in an amorphous film, so those and their trends with composition are unchecked. In crystalline ZnO, each method makes the vacancy deep, with no stable +1 charge, as is observed. Its filled level's depth there was 32% (1.0 eV) less than its absorption peak's energy in HSE06, which misses our bar of 0.8 eV, and 9 to 11% less in DD-PBE0 and HISS. With no bar set, 53 neutral vacancies' filled levels in amorphous InGaZnO₄ were compared with the mean optical depths of states in two sorts of transistor, which were put down to vacancies only by comparison with DFT. On average HSE06's were 17 and 31% too shallow, DD-PBE0's 36 and 13% too deep, and HISS's within 15%. HSE06's gap of amorphous InGaZnO₄ is 21% under measured ones, and DD-PBE0's and HISS's are 8 to 9% over.", "cell": {"atoms": "Sn38 Zn19 O95", "side_Å": 12.49, "film's_density_g/cm³": 6.33}, "site": "cell 1, site 100 (Sn2Zn), an O that was chosen at random, apart from its cell's others", "that_O_in_the_perfect_film": {"its_metals_(and_how_many_O_each_has)": "Sn at 2.01 Å (5 O), Zn at 2.02 Å (4 O), Sn at 2.03 Å (6 O)", "Bader_charge_e": -1.3, "electron's_potential_energy_over_the_mean_at_O_eV": -0.05, "atoms_within_3.5_Å_xyz": "O 0.00 0.00 0.00; Sn -1.06 1.60 0.60; Zn -0.84 -0.96 -1.56; Sn 1.50 -0.99 0.93; O 0.56 -0.24 -2.67; O -1.00 0.73 2.51; O -1.26 2.16 -1.36; O 0.17 -1.87 2.23; Zn 0.23 1.69 -2.46; O 3.00 -0.51 -0.38; O 0.38 2.82 1.18; O 2.04 0.49 2.32; O -2.65 -0.39 -1.65; O -1.04 -2.81 -0.98; O 1.78 -2.78 -0.06"}, "cell's_gap_eV": {"r²SCAN": 1.25, "HSE06": 2.35, "DD-PBE0": 3.16, "HISS": 3.3, "HSE06, relaxed": 2.45}, "calculated_static_permittivity_in_the_correction": 14.4, "charges": [{"charge": "+2", "starting_structures": "28, of which 4 went to another place or bonding", "has_settled_at_another_O_site": {"its_metals_(and_how_many_O_each_has)": "Sn at 1.96 Å (5 O), Zn at 1.97 Å (4 O), Sn at 2.26 Å (7 O)", "Bader_charge_e": -1.26, "electron's_potential_energy_over_the_mean_at_O_eV": 0.44}, "from_the_chosen_site_Å": 5.31, "film's_change": {"furthest_move": "O by 2.66 Å", "move_over_0.5_Å": "3 O", "bonds_broken": "3 Sn–O and 3 Zn–O", "bonds_made": "4 Sn–O and 2 Zn–O"}, "atoms_within_3.5_Å_xyz": "O 1.07 -0.13 1.00; Zn -0.07 -1.72 0.63; O 0.09 -1.76 -1.32; Sn -0.06 1.22 1.88; Sn -1.54 -0.67 -2.00; O -2.05 -1.63 -0.02; O -1.15 1.40 -1.93; O 1.25 0.32 -2.46; O -1.53 -0.06 2.46; O 0.36 2.80 0.71; Zn 2.98 -0.58 1.14; Sn 2.67 1.29 -1.45; O 3.13 -0.66 -0.91; Sn 1.88 -1.60 -2.23; O -2.79 1.94 0.07; O 0.20 -2.66 2.22", "formation_energy_eV": {"r²SCAN": 2.38, "HSE06": 2.59, "DD-PBE0": 3.34, "HISS": 3.82, "HSE06, relaxed": 2.7}, "of_which_the_images'_correction_in_r²SCAN_eV": 0.33, "a_lower_form_one_hop_away": {"hop": "the vacancy moves", "barrier_in_r²SCAN_eV": 1.06, "formation_energy_eV": {"r²SCAN": 1.98, "HSE06": 2.13, "DD-PBE0": 2.86, "HISS": 3.24, "HSE06, relaxed": 2.22}}, "formation_energy_at_the_chosen_site,_before_it_settles_eV": {"r²SCAN": 3.56, "HSE06": 3.75, "DD-PBE0": 4.5, "HISS": 4.98, "HSE06, relaxed": 3.85}}, {"charge": "+1", "starting_structures": "6, of which 1 gave electrons to the conduction band", "trapped_electrons": {"of_the_highest_filled_level": "Sn with 5 O has 31% (and gains 0.56 e)"}, "film's_change": {"furthest_move": "O by 0.67 Å", "move_over_0.5_Å": "2 O and 1 Sn", "bonds_broken": "2 Sn–O and 1 Zn–O", "bonds_made": "2 Sn–O"}, "trapped_electrons'_Kohn–Sham_level_eV": {"r²SCAN": -0.27, "HSE06": -0.75, "DD-PBE0": -1.48, "HISS": -1.32, "HSE06, relaxed": -0.88}, "formation_energy_eV": {"r²SCAN": 3.76, "HSE06": 3.84, "DD-PBE0": 4.24, "HISS": 4.75, "HSE06, relaxed": 3.89}, "of_which_the_images'_correction_in_r²SCAN_eV": 0.08}, {"charge": "0", "starting_structures": "36", "trapped_electrons": {"of_the_highest_filled_level": "Sn with 4 O has 19% (and gains 0.76 e), Sn with 5 O has 10% (and gains 0.46 e)", "closest_of_those_metals": "Sn–Sn at 3.32 Å, against 3.66 in the perfect film"}, "film's_change": {"furthest_move": "Sn by 0.31 Å"}, "atoms_within_3.5_Å_xyz": "Sn -0.93 1.31 0.53; Sn 1.46 -0.96 0.92; Zn -0.88 -1.06 -1.76; O 0.58 -0.19 -2.55; O -0.97 0.69 2.55; O -1.27 2.16 -1.37; O 0.14 -1.87 2.23; O 0.40 2.72 1.14; O 2.98 -0.48 -0.37; Zn 0.23 1.78 -2.47; O -0.98 -2.79 -0.95; O 2.08 0.49 2.33; O -2.65 -0.44 -1.70; O 1.79 -2.76 -0.07", "trapped_electrons'_Kohn–Sham_level_eV": {"r²SCAN": -0.89, "HSE06": -1.51, "DD-PBE0": -2.26, "HISS": -2.1, "HSE06, relaxed": -1.56}, "formation_energy_eV": {"r²SCAN": 3.69, "HSE06": 3.54, "DD-PBE0": 3.59, "HISS": 4.02, "HSE06, relaxed": 3.55}}], "level_(+2/0)_from_the_conduction_edge_eV": {"r²SCAN": 0.66, "HSE06": 0.48, "DD-PBE0": 0.12, "HISS": 0.1, "HSE06, relaxed": 0.42}, "that_level_with_the_lower_forms_one_hop_away_eV": {"r²SCAN": 0.85, "HSE06": 0.71, "DD-PBE0": 0.36, "HISS": 0.39, "HSE06, relaxed": 0.66}, "stable_charge_at_the_conduction_edge,_before_any_hop": {"r²SCAN": "+2", "HSE06": "+2", "DD-PBE0": "+2", "HISS": "+2", "HSE06, relaxed": "+2"}, "those_methods_agree_on_it": true, "levels_with_every_charge_at_the_chosen_site_eV": {"(+2/0)": {"r²SCAN": 0.06, "HSE06": -0.1, "DD-PBE0": -0.46, "HISS": -0.48, "HSE06, relaxed": -0.15}, "(+2/+1)": {"r²SCAN": 0.2, "HSE06": 0.09, "DD-PBE0": -0.25, "HISS": -0.24, "HSE06, relaxed": 0.05}, "(+1/0)": {"r²SCAN": -0.07, "HSE06": -0.3, "DD-PBE0": -0.66, "HISS": -0.72, "HSE06, relaxed": -0.35}}, "correlation_energy_U_there,_the_second_electron's_level_less_the_first's_eV": {"r²SCAN": -0.27, "HSE06": -0.39, "DD-PBE0": -0.4, "HISS": -0.48, "HSE06, relaxed": -0.4}, "notes": ["At charge +1, in r²SCAN, the highest filled level lies over the conduction edge or within 0.6 eV of it, so in a larger cell the band may take its electrons."], "note_on_the_runs": "A run of rough relaxations has up to four, with the time of all and the steps of the longest.", "run_times": ["rough r²SCAN relaxations of a search, in our DFT code, 26 runs (151 to 152 atoms): 59 to 939 s each on 4 vCPUs (AMD EPYC, Intel Xeon).", "relaxations with a learned potential, and not DFT, 2 runs (151 atoms): 3 to 5 s each on one shared H100.", "r²SCAN relaxation and single point, in our DFT code, 5 runs (151 to 152 atoms): 147 to 1,354 s each on 8 vCPUs (AMD EPYC, Intel Xeon).", "single points in HSE06, DD-PBE0, HISS, with the search for lower states, in our DFT code, 5 runs (151 to 152 atoms): 35 to 128 s each on one H100.", "HSE06 relaxation and single point, in our DFT code, 5 runs (151 to 152 atoms): 22 to 60 s each on one H100.", "the molecule O₂ in each method, in our DFT code (2 atoms): 289 s on 8 vCPUs (AMD EPYC 9755).", "r²SCAN force constants by finite differences, in our DFT code (152 atoms): 516 s on 8 vCPUs (Intel Xeon).", "single points in r²SCAN, HSE06, DD-PBE0, HISS, with the search for lower states, in our DFT code (152 atoms): 108 s on one H100.", "single points in HSE06, with the search for lower states, in our DFT code (152 atoms): 40 s on one H100."]}